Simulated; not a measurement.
{"formula": "AgMnIn4S8", "space_group": "R3m", "property": "core-level shift in X-ray photoemission", "of": {"line": "Ag 3d", "reference": "silver, in space group 225"}, "method": {"name": "r²SCAN without spin–orbit coupling, with a core electron lifted to the Fermi level on one atom in a supercell of 56 atoms, and the valence electrons relaxed (ΔSCF). Our own script subtracts the reference crystal's result", "program": "VASP 6.6.1", "known_error": "Our only tests on magnets were ten lines of Fe, Co, Ni, NiO, Co₃Sn₂S₂, CuBi₂O₄ and VN (to which r²SCAN gives moments), of which divalent Cu's lay 1.5 eV below the measured one, and the others from 0.7 below to 0.4 above, while in ionic oxides without moments most lines were about 1 eV too high."}, "notes": ["A positive shift is a higher binding energy than the reference's. The initial-state part is from the level's depth in the ground state, and the screening part is positive where the hole is screened less well than in the reference. Satellites, vibrations and surfaces are left out.", "The level's depth is from the crystal's own cell, and the screening part from two runs of the supercell with the same settings, with the hole and without. There the hole's atom is a species of its own, and the others may have softer PAW files.", "The reference was calculated at its measured structure.", "The remaining notes are on the crystal's structure and ground state.", "Without a U, r²SCAN can turn an insulating sulfide or selenide with moments into a metal, as r²SCAN did GaV₄S₈ in our tests, though most such metals had no gap in HSE06 either.", "r²SCAN can give a metal moments that are too large, or that the real one lacks, and can choose the wrong order."], "caution": "The crystal's structure or ground state is in some doubt; see the notes after the results.", "structure": {"cell": {"a": 7.628, "c": 18.514}, "sites": [["Ag", "3a", 0, 0, 0], ["Mn", "3a", 0, 0, 0.3742], ["In", "3a", 0, 0, 0.7569], ["In", "9b", 0.16, 0.84, 0.2146], ["S", "3a", 0, 0, 0.1364], ["S", "3a", 0, 0, 0.6211], ["S", "9b", 0.1517, 0.8483, 0.4628], ["S", "9b", 0.1815, 0.8185, 0.9656]], "relaxed_in": "r²SCAN", "starting_structure": "a calculated one from the Alexandria database"}, "values": {"binding_energy_from_the_fermi_level_eV": 367.13, "binding_energy_shift_eV": -1.17, "initial_state_part_eV": -1.36, "screening_part_eV": 0.19, "counted_from": "the Fermi level", "reference_counted_from": "the Fermi level"}, "ground_state": {"method": "r²SCAN", "program": "our DFT code", "energy_above_hull_meV_per_atom": 23, "magnetic_order": "ferromagnetic"}, "notes_on_the_results": {"notes": ["The spins were started in the crystal's ferromagnetic order. The reference, silver, is calculated with no moments allowed, so any shift includes what the moments themselves do.", "The remaining notes are on the crystal's structure and ground state.", "The Mn ions lie on a symmetry axis and, by a rough count from the net moment, may have their d level partly filled. Uniform strains that split it led to no clearly lower state, but no run started from a Jahn–Teller distortion that alternates from ion to ion. So r²SCAN could have missed a gap that needs such a distortion, or an order of the orbitals or charges."]}, "run_times": {"this_property": ["VASP, r²SCAN ground state with its core levels, 2 runs: 19 s (1 atom, 23×23×23 k-mesh) and 10 min (14 atoms, 7×7×7 k-mesh, spin-polarised) on 16 vCPUs (AMD EPYC).", "VASP, r²SCAN ΔSCF core-level binding energy from a ground state and a core-hole run, 2 runs: 3.0 min (27 atoms, 4×4×4 k-mesh) and 17 min (56 atoms, 3×3×3 k-mesh, spin-polarised) on 16 vCPUs (AMD EPYC).", "Together these used 8.1 vCPU-hours.", "Its runs, timed or not, include those on its reference."]}}